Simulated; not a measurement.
{"reaction": "[Sb(OH)₄]⁻ + C₂H₄O₂ ⇌ [Sb(C₂H₃O₂)(OH)₃]⁻ + H₂O", "what": "Exchange of hydroxide, oxide or water for C₂H₄O₂, to give Sb(III) with 1 × acetate, at a net charge of −1", "ligand": {"name": "acetate", "as_a_neutral_molecule": "C₂H₄O₂", "SMILES_without_its_movable_protons,_and_with_its_donors_numbered": "[O-:1]C(C)=[O:2]"}, "about": "An equilibrium in water at 25 °C and infinite dilution, of the sort that decides what wet etches, cleans and polishes dissolve and keep in solution. A complex here has one central atom, and is given in its lowest form found, with whatever number of bound waters that has. Ions and ligands are crossed to fill series, so many of these species would really precipitate, polymerise or react further, or form too slowly to be seen, and none of that is considered.", "series": ["Exchange of hydroxide, oxide or water for C₂H₄O₂, to give M(III) with 1 × acetate, at a net charge of −1", "Exchange of hydroxide, oxide or water for L, with a charge of 0, to give Sb(III) with 1 × L, at a net charge of −1", "Exchange of hydroxide, oxide or water for C₂H₄O₂, to give Sb(III) with n × acetate, at a net charge of −1", "Exchange of hydroxide, oxide or water for C₂H₄O₂, to give Sb(III) with 1 × acetate, at a net charge of q"], "method": {"solvent": "There are two models of the water, both inside a continuum. The fuller one gives each solute 12 explicit outer waters, beyond any that are bound to its centre. The other has no outer waters. The continuum has no hydrogen bonds, and hydrates small or highly charged ions too weakly, so without outer waters a reaction that neutralises charge is often too favourable by many powers of ten.", "structures": "The learned potential OrbMol-v2, with a cheap continuum and corrections from DFT, searched the number of bound waters, the donors, the protons' places, the shape and the conformation. The lowest forms were then relaxed in B3LYP-D4 by PySCF, in C-PCM water with SMD's radii, with def2-SVP on H to F, def2-TZVP on heavier atoms (less the main groups' f functions), and diffuse functions on N, chalcogens and halogens. They were ranked by their free energy in ωB97M-V, the main method, less 8 kJ/mol for each bound water, which is our estimate of its gain from outer waters. The lowest was given outer waters, as were any close second and any likely form with one or two more bound waters, which may last only among outer ones. The lowest of those was then taken, by that method and the potential's vibrations, or by DFT's own where those were in doubt. It's used in every method. The model with no outer waters uses the form from which that cluster was begun, which needn't be its own lowest. Except under its clusters, a species is described below as it is with no outer waters.", "outer_waters": "The learned potential searched about 250 arrangements of the outer waters on that form, and B3LYP-D4 relaxed the whole of the likeliest cluster in which the solute keeps its protons and ligands. Its vibrations are from one-sided differences of DFT's forces, less the potential's estimate of their anharmonic error. A solute X has the chemical potential of X(H₂O)₁₂, less that of (H₂O)₁₂ at a twelfth of the liquid's concentration. One minimum so stands for the liquid's many arrangements. Bound waters may come off as it relaxes, which leaves more than 12 outer ones, and those further ones are subtracted at water's own chemical potential. The solute's conformation isn't searched again among the waters, so it may keep an inner hydrogen bond that they would really open. A free ligand, or an ion with only water's ligands, usually has the mean of two or three independent searches. Any CCSD(T) value with outer waters is ωB97M-V's, plus what CCSD(T) changes in the reaction without them, in which each proton is for this counted as H₃O⁺ less H₂O. There is none if a species has another form among the waters.", "free_energies": "All methods share the terms for nuclear motion: a rigid rotor with B3LYP-D4's unscaled harmonic vibrations, from differences of its forces, with Grimme's free-rotor entropy for modes under about 100 cm⁻¹. Small imaginary wavenumbers, which waters' nearly free turns often give, count as real. The terms include the spin's multiplicity and the symmetry number, which for a complex and its clusters is that of its donors on the nearest ideal polyhedron, halved if it's chiral and its ligand isn't. A linear complex has the whole molecule's, if that is larger. Other forms, conformers and orbital degeneracy aren't counted. Solutes are at 1 mol/L, and water is the pure liquid.", "energies": "Final energies are single points by PySCF, in the def2-TZVPD basis with density fitting, in SMD's continuum of water at 25 °C, with SMD18's radii for Br and I and at least 2 Å for each metal. Elements past Kr have def2's scalar-relativistic core potentials, and there is no other relativity, no spin–orbit coupling and no counterpoise correction. The second continuum is C-PCM, with 1.2 times the van der Waals radii (1.32 Å for H, and at least 2.4 Å for metals) and no surface tensions. The values in a vacuum are on the same structures. There most ions with two or more negative charges don't bind their last electrons, which only the basis holds in. CCSD(T) is a composite estimate of its basis limit in a vacuum, with ωB97M-V's solvation energy added: Hartree–Fock in quadruple zeta, MP2's correlation extrapolated from triple and quadruple zeta (both by PySCF), and Psi4's DLPNO-CCSD(T) less its local MP2 in triple zeta, with its normal cut-offs, but for a tight one on pairs and looser ones on triples. The bases are jun-cc-pV(n+d)Z for H, B to F and Al to Cl, cc-pwCVnZ for the d block, and aug-cc-pwCVnZ less its highest diffuse shell for the heavier p block, with core potentials from Cu on. The d block's outer cores and the heavier p block's d shells are correlated, and other cores are frozen. On 14 small reactions of ours, the local approximation was 0.014 eV (0.6% of their mean size) from canonical CCSD(T) on average, and at most 0.04 eV (3%), and bound every complex a little too weakly.", "water": "With outer waters, a water molecule's chemical potential is the step from (H₂O)₁₂ to (H₂O)₁₃, by the means of about 16 searches of each. Without them, it's that of one molecule in the continuum, at 55.34 mol/L.", "properties": "Charges, spins and Wiberg's bond orders are of ωB97M-V's orbitals in SMD, in intrinsic atomic orbitals that are built on the free atoms' Hartree–Fock orbitals. The frontier levels are that calculation's too, where the lowest empty one is often a diffuse state, and the dipole is about the centre of mass.", "tests": "Of 464 species that were searched again with twice the starts, 13 came out over 14 kJ/mol lower with outer waters, which is 2.5 powers of ten in a constant, and 13 as much higher. The largest fall was 25 kJ/mol. Of 925 searches of outer waters on ions that had several, 1 ended over 25 kJ/mol above their middle one, or the lower of two. Such a stray is left out, but wouldn't be noticed in a complex with a ligand, which nearly always has only one. In 189 reactions with no outer waters, ωB97M-V/def2-QZVPPD was 2.9 kJ/mol from the main method on average (4.2% of their free energies' mean size). In 189 reactions with no outer waters, ωB97M-V by Psi4 was 0.9 kJ/mol from the main method on average (1.3% of their free energies' mean size).", "runs": "The runs below include those on rival forms, whose warnings needn't apply to the forms that are used."}, "results": [{"model": "with 12 outer waters", "equation": "[Sb(OH)₄]⁻ + C₂H₄O₂ ⇌ [Sb(C₂H₃O₂)(OH)₃]⁻ + H₂O", "known_error": "We found too few measured constants of this sort to check it. As a rough guide, this is the check of our binding constants. Against 553 binding constants that were measured, or follow from measured constants, ωB97M-V's values with 12 outer waters were 2.5 powers of ten off on average (50% of their mean size), with a mean error of +1.8.", "scatter": "Independent searches of one solute's outer waters scatter by about 6 kJ/mol, which here is a standard deviation of about 1.3 in the value.", "log₁₀ K of exchange": {"ωB97M-V": 7.7, "PBE0-D3(BJ)": 6.0, "r²SCAN-D4": 6.2, "CCSD(T)": 8.4}, "agreement": "The 4 methods agree in sign, and span 2.4, or 31% of ωB97M-V's value. They share the structures and the model of the water, whose errors aren't in that spread."}, {"model": "with no outer waters", "equation": "[Sb(OH)₄]⁻ + C₂H₄O₂ ⇌ [Sb(C₂H₃O₂)(OH)₃]⁻ + H₂O", "known_error": "We found too few measured constants of this sort to check it. As a rough guide, this is the check of our binding constants. Against 553 binding constants that were measured, or follow from measured constants, ωB97M-V's values with no outer waters were 9.3 powers of ten off on average (185% of their mean size), with a mean error of +9.3.", "log₁₀ K of exchange": {"ωB97M-V": 7.6, "PBE0-D3(BJ)": 8.2, "r²SCAN-D4": 7.8, "LC-ωPBE-D3(BJ)": 8.0, "CCSD(T)": 8.4}, "agreement": "The 5 methods agree in sign, and span 0.8, or 11% of ωB97M-V's value. They share the structures and the model of the water, whose errors aren't in that spread.", "in_another_continuum": {"ωB97M-V in C-PCM": 7.7}}], "free_energy's_parts_kJ_per_mol": {"ωB97M-V energy in a vacuum": -63.6, "ωB97M-V SMD solvation": 3.4, "B3LYP-D4 nuclear motion, with spin and symmetry": 16.5, "total with no outer waters": -43.6, "ωB97M-V change to the model with outer waters": -0.1, "total with 12 outer waters": -43.7}, "species": [{"species": "[Sb(OH)₄]⁻", "spin": "singlet", "coordination_number": 4, "shape": "seesaw", "bonds_to_the_centre": [{"donor": "OH", "B3LYP-D4_lengths_Å": [2.046, 2.047, 2.145, 2.206], "ωB97M-V_bond_orders": [0.63, 0.63, 0.52, 0.46]}], "ωB97M-V_charges_e": {"Sb": 1.53, "OH, on average": -0.63}, "most_positive_proton": {"on": "O", "ωB97M-V_charge_e": 0.38, "B3LYP-D4_bond_length_Å": 0.971}, "ωB97M-V_levels_eV": {"highest filled": -8.727, "lowest empty": 1.057}, "ωB97M-V_dipole_D": 5.67, "ωB97M-V_SMD_solvation_energy_kJ_per_mol": -292.5, "CCSD_T1_diagnostic": 0.0166, "B3LYP-D4_zero_point_energy_kJ_per_mol": 130.6, "symmetry_number": 2, "searched": {"relaxations by the learned potential": 264, "constitutions ranked by DFT": 8, "forms that DFT began to relax": 7}, "other_forms": [{"form": "[SbO(OH)₂]⁻", "spin": "singlet", "shape": "trigonal pyramidal", "donors": {"OH": 2, "O": 1}, "free_energy_above_it_with_no_outer_waters_kJ_per_mol": {"ωB97M-V": 14.5, "PBE0-D3(BJ)": 12.0, "r²SCAN-D4": 15.4, "LC-ωPBE-D3(BJ)": 11.3}}], "its_clusters_with_outer_waters": [{"hydrogen_bonds_given_to_the_outer_waters": 3, "hydrogen_bonds_taken_from_them": 6, "ωB97M-V_charge_on_them_e": -0.43, "B3LYP-D4_bonds_to_the_centre_Å": {"OH": [2.039, 2.039, 2.157, 2.272]}, "ωB97M-V_chemical_potential_less_that_with_no_outer_waters_kJ_per_mol": -0.2}, {"hydrogen_bonds_given_to_the_outer_waters": 4, "hydrogen_bonds_taken_from_them": 6, "ωB97M-V_charge_on_them_e": -0.41, "B3LYP-D4_bonds_to_the_centre_Å": {"OH": [2.044, 2.045, 2.158, 2.257]}, "ωB97M-V_chemical_potential_less_that_with_no_outer_waters_kJ_per_mol": 1.3}, {"hydrogen_bonds_given_to_the_outer_waters": 4, "hydrogen_bonds_taken_from_them": 8, "ωB97M-V_charge_on_them_e": -0.54, "B3LYP-D4_bonds_to_the_centre_Å": {"OH": [2.044, 2.053, 2.189, 2.212]}, "ωB97M-V_chemical_potential_less_that_with_no_outer_waters_kJ_per_mol": -2.4}]}, {"species": "C₂H₄O₂", "spin": "singlet", "the_ligands'_movable_protons_are_on": {"carboxyl O": 1}, "most_positive_proton": {"on": "O", "ωB97M-V_charge_e": 0.427, "B3LYP-D4_bond_length_Å": 0.976}, "ωB97M-V_most_negative_donor's_charge_e": -0.61, "ωB97M-V_levels_eV": {"highest filled": -10.77, "lowest empty": 0.988}, "ωB97M-V_dipole_D": 2.73, "ωB97M-V_SMD_solvation_energy_kJ_per_mol": -27.4, "CCSD_T1_diagnostic": 0.0145, "B3LYP-D4_zero_point_energy_kJ_per_mol": 159.4, "symmetry_number": 1, "searched": {"relaxations by the learned potential": 132, "constitutions ranked by DFT": 1, "forms that DFT began to relax": 3}, "its_clusters_with_outer_waters": [{"hydrogen_bonds_given_to_the_outer_waters": 1, "hydrogen_bonds_taken_from_them": 2, "ωB97M-V_charge_on_them_e": 0.03, "ωB97M-V_chemical_potential_less_that_with_no_outer_waters_kJ_per_mol": 9.3}, {"hydrogen_bonds_given_to_the_outer_waters": 1, "hydrogen_bonds_taken_from_them": 3, "ωB97M-V_charge_on_them_e": -0.03, "ωB97M-V_chemical_potential_less_that_with_no_outer_waters_kJ_per_mol": 13.1}, {"hydrogen_bonds_given_to_the_outer_waters": 1, "hydrogen_bonds_taken_from_them": 2, "ωB97M-V_charge_on_them_e": 0.03, "ωB97M-V_chemical_potential_less_that_with_no_outer_waters_kJ_per_mol": 9.5}]}, {"species": "[Sb(C₂H₃O₂)(OH)₃]⁻", "spin": "singlet", "coordination_number": 4, "shape": "seesaw", "opposite_each_other": ["OH and carboxyl O of C₂H₃O₂"], "bonds_to_the_centre": [{"donor": "carboxyl O of C₂H₃O₂", "B3LYP-D4_lengths_Å": [2.551], "ωB97M-V_bond_orders": [0.2]}, {"donor": "OH", "B3LYP-D4_lengths_Å": [2.01, 2.038, 2.063], "ωB97M-V_bond_orders": [0.71, 0.65, 0.62]}], "ωB97M-V_charges_e": {"Sb": 1.56, "C₂H₃O₂": -0.77, "OH, on average": -0.6}, "most_positive_proton": {"on": "O", "ωB97M-V_charge_e": 0.386, "B3LYP-D4_bond_length_Å": 0.972}, "ωB97M-V_levels_eV": {"highest filled": -9.118, "lowest empty": 1.037}, "ωB97M-V_dipole_D": 8.84, "ωB97M-V_SMD_solvation_energy_kJ_per_mol": -285.7, "CCSD_T1_diagnostic": 0.0168, "B3LYP-D4_zero_point_energy_kJ_per_mol": 232.9, "symmetry_number": 1, "searched": {"relaxations by the learned potential": 176, "constitutions ranked by DFT": 12, "forms that DFT began to relax": 9}, "B3LYP-D4_harmonic_wavenumbers_cm⁻¹": "14i 38 47 100 113 116 144 173 206 228 279 300 470 482 506 560 612 655 742 847 859 930 1016 1043 1162 1340 1403 1423 1442 1542 3040 3122 3154 3283 3767 3784", "B3LYP-D4_atoms_Å": "Sb 0.000 0.000 0.000; O 0.703 1.551 1.900; C 0.497 2.804 1.998; C 1.068 3.500 3.220; O -0.159 3.476 1.155; H 2.123 3.217 3.359; H 0.518 3.158 4.112; H 0.980 4.592 3.143; O -1.217 -1.036 -1.303; O -1.319 -0.512 1.466; O -1.016 1.615 -0.632; H -0.792 -1.870 -1.559; H -1.068 -0.044 2.280; H -0.753 2.377 -0.052", "its_clusters_with_outer_waters": [{"hydrogen_bonds_given_to_the_outer_waters": 2, "hydrogen_bonds_taken_from_them": 7, "ωB97M-V_charge_on_them_e": -0.43, "B3LYP-D4_bonds_to_the_centre_Å": {"carboxyl O of C₂H₃O₂": [2.578], "OH": [2.013, 2.032, 2.063]}, "ωB97M-V_chemical_potential_less_that_with_no_outer_waters_kJ_per_mol": 1.1}], "the_first_cluster's_B3LYP-D4_atoms_Å": "Sb 0.000 0.000 0.000; O 0.831 1.588 1.853; C 0.822 2.859 1.845; C 0.912 3.581 3.173; O 0.706 3.540 0.784; H 1.527 3.019 3.888; H -0.108 3.651 3.587; H 1.302 4.599 3.045; O -1.194 -0.889 -1.429; O -1.753 0.167 0.976; O -0.163 1.750 -1.019; H -0.729 -1.106 -2.271; H -1.749 0.682 1.808; H 0.235 2.476 -0.464; O -3.078 3.604 1.422; H -3.032 3.212 0.516; H -2.415 4.331 1.392; O -4.195 -0.849 0.523; H -3.310 -0.416 0.653; H -3.935 -1.744 0.218; O -0.281 -1.395 -4.012; H -1.034 -0.865 -4.361; H -0.476 -2.309 -4.269; O -2.741 2.696 -1.168; H -1.799 2.402 -1.107; H -3.185 1.886 -1.505; O -1.084 5.569 1.155; H -1.232 6.032 0.317; H -0.362 4.920 0.966; O -3.535 0.200 -2.120; H -2.652 -0.184 -1.853; H -4.140 -0.150 -1.441; O -0.246 0.445 4.142; H -1.128 0.835 3.964; H 0.278 0.787 3.383; O -2.371 0.329 -4.616; H -2.897 0.417 -5.424; H -3.012 0.264 -3.874; O -4.874 -0.072 3.068; H -4.794 -0.803 3.699; H -4.702 -0.477 2.182; O -2.647 1.629 3.283; H -2.798 2.372 2.646; H -3.453 1.066 3.234; O -2.725 -3.002 -0.594; H -2.135 -2.276 -0.925; H -3.092 -3.407 -1.393; O -0.251 2.071 -3.765; H -1.001 1.522 -4.067; H -0.213 1.935 -2.790"}], "run_times": ["a search by a learned potential (OrbMol-v2, with a cheap continuum), with single points by B3LYP-D4 in C-PCM water in PySCF, 3 runs (3 to 9 atoms): 18 to 67 s each on 8 vCPUs (AMD EPYC).", "relaxation of the likeliest forms by B3LYP-D4 in C-PCM water, in PySCF, 4 runs (3 to 12 atoms): 17 to 128 s each on 4 vCPUs (AMD EPYC).", "a search by a learned potential (OrbMol-v2, with a cheap continuum), with single points and forces by B3LYP-D4 in C-PCM water in PySCF, 2 runs (12 to 17 atoms): 98 to 298 s each on 8 vCPUs (AMD EPYC).", "vibrations by B3LYP-D4 in C-PCM water, in PySCF, 4 runs (3 to 9 atoms): 5 to 127 s each on 4 vCPUs (AMD EPYC).", "def2-TZVPD single points in PySCF, in four functionals in SMD water, and in ωB97M-V also in C-PCM and a vacuum, 10 runs (3 to 14 atoms): 11 to 312 s each on 4 vCPUs (AMD EPYC, Intel Xeon).", "a search for forms with more bound waters by a learned potential (OrbMol-v2, with a cheap continuum), with single points by B3LYP-D4 in C-PCM water in PySCF, 2 runs (12 to 17 atoms): 28 to 47 s each on 8 vCPUs (AMD EPYC, Intel Xeon).", "a search of outer waters by a learned potential (OrbMol-v2, with a cheap continuum), 7 runs (44 to 50 atoms): 580 to 1,047 s each on 32 vCPUs (AMD EPYC).", "relaxation with outer waters by B3LYP-D4 in C-PCM water, in PySCF, 7 runs (44 to 50 atoms): 288 to 1,439 s each on 16 vCPUs (AMD EPYC).", "vibrations with outer waters by B3LYP-D4 in C-PCM water, in PySCF, 8 runs (44 to 50 atoms): 1,165 to 1,687 s each on 32 vCPUs (AMD EPYC, Intel Xeon).", "def2-TZVPD single points in PySCF, in three functionals in SMD water, 4 runs (45 to 50 atoms): 596 to 1,117 s each on 16 vCPUs (AMD EPYC, Intel Xeon).", "def2-TZVPD single points in PySCF, in three functionals in SMD water, 3 runs (44 atoms): 1,020 to 1,484 s each on 8 vCPUs (AMD EPYC, Intel Xeon).", "relaxation of the likeliest forms by B3LYP-D4 in C-PCM water, in PySCF (17 atoms): 542 s on 8 vCPUs (AMD EPYC).", "vibrations by B3LYP-D4 in C-PCM water, in PySCF (14 atoms): 233 s on 16 vCPUs (AMD EPYC)."]}